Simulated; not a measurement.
{"formula": "NdCrS3", "space_group": "Pnma", "property": "electric field gradients and quadrupole couplings", "method": {"name": "r²SCAN", "program": "our DFT code", "known_error": "In our tests on 74 crystals, none a known magnet or with a U, 83 quadrupole couplings lay typically 10% from the measured ones, but small ones can be far off, and in four salts with nearly degenerate d orbitals Fe's Mössbauer splittings were mostly 1.6 to 3 times too large."}, "notes": ["The gradients are for atoms at rest. Vzz is the tensor's principal value of largest size. A coupling is the size of eQVzz/h, for the isotope's tabulated quadrupole moment Q (Stone, IAEA, INDC(NDS)-0833, 2021). A site's number counts its element's sites in the structure's order.", "The gradients are those of the magnetic state, whose order, uneven filling of the orbitals or slight distortion can give a site a gradient or an asymmetry that the structure's symmetry forbids. Where it makes a site's atoms differ, the largest is given. An NQR line leaves out the hyperfine field of that order, which would split it.", "Any hyperfine field from the 4f moments of Nd is left out.", "The remaining notes are on the crystal's structure and ground state.", "The measured crystal that matches it was made under high pressure, and may be only metastable at normal pressure.", "Nd is calculated as trivalent, with its 4f electrons held in the core, so their moment and levels are left out. Its PAW file is pslibrary's, regenerated with an added f projector that was set by agreement with VASP.", "r²SCAN can choose the wrong magnetic order, or give one to a crystal that really has none."], "caution": "Some of these results are doubtful; see the notes after them.", "values": {"sites": {"Nd": {"Vzz_1e21_V_per_m2": null}, "Cr": {"Vzz_1e21_V_per_m2": -2.33, "asymmetry": 0.62, "isotope": "53Cr", "quadrupole_coupling_size_MHz": 8.44, "highest_NQR_line_MHz": 4.48}, "S1": {"Vzz_1e21_V_per_m2": -2.93, "asymmetry": 0.32, "Vzz_axis": "along b", "isotope": "33S", "quadrupole_coupling_size_MHz": 4.92, "highest_NQR_line_MHz": 2.5}, "S2": {"Vzz_1e21_V_per_m2": -4.98, "asymmetry": 0.49, "Vzz_axis": "at 76° to its shortest bond (to Cr)", "isotope": "33S", "quadrupole_coupling_size_MHz": 8.36, "highest_NQR_line_MHz": 4.34}, "S3": {"Vzz_1e21_V_per_m2": 1.17, "asymmetry": 0.85, "Vzz_axis": "along b", "isotope": "33S", "quadrupole_coupling_size_MHz": 1.96, "highest_NQR_line_MHz": 1.09}}}, "structure": {"cell": {"a": 7.729, "b": 3.777, "c": 13.154}, "sites": [["Nd", "4c", 0.0907, 0.25, 0.171], ["Cr", "4c", 0.3452, 0.25, 0.9484], ["S", "4c", 0.1955, 0.25, 0.7899], ["S", "4c", 0.3374, 0.25, 0.5047], ["S", "4c", 0.4831, 0.25, 0.1097]], "relaxed_in": "r²SCAN", "starting_structure": "a measured one from the Crystallography Open Database"}, "ground_state": {"method": "r²SCAN", "program": "our DFT code", "energy_above_hull_meV_per_atom": 0, "magnetic_order_without_4f_moments": "antiferromagnetic"}, "notes_on_the_results": {"notes": ["In 10²¹ V/m², Vzz comes out as −2.34 (asymmetry 0.11) at Nd. That isn't given as a value, since the 4f electrons are frozen as a round shell, which leaves out their own gradient.", "By Löwdin's projections, S1's p orbital along the axis of Vzz holds 1.62 electrons, and the two across it 1.57 each on average; S2's p orbital along the axis of Vzz holds 1.64 electrons, and the two across it 1.54 each on average; S3's p orbital along the axis of Vzz holds 1.57 electrons, and the two across it 1.58 each on average. These counts move charge from anions to cations, so they compare only between sites with like neighbours, and to about 0.03 electron. In our tests an imbalance of under 0.2 electron followed the gradient poorly.", "Where the asymmetry is near 1, Vzz's sign and axis say little.", "The remaining notes are on the crystal's structure and ground state.", "Against the structure on which the magnetic orders were first compared, the lowest one's relaxation strains the crystal by up to 1.1% and shifts atoms by up to 0.05 Å.", "Without a U, the gap in r²SCAN of a compound with moments on an open d shell can be several times too narrow."]}, "run_times": {"this_property": ["Our DFT code, r²SCAN single point with electric field gradients (20 atoms, 120 k-points, spin-polarised): 33 s on 16 vCPUs (AMD EPYC).", "Our DFT code, r²SCAN single point (20 atoms, 120 k-points, spin-polarised): 42 s on 16 vCPUs (AMD EPYC).", "Together these used 20 vCPU-minutes."]}}